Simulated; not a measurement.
{"material": "amorphous Ge₂₂Se₆₃S₁₅", "family": "selector and phase-change alloys", "design": {"base": "Se", "second": "Ge", "second_percent": 22, "third": "S", "third_percent": 15, "fourth": null, "fourth_percent": 0}, "nominal_atomic_percent": {"Ge": 22.0, "S": 15.0, "Se": 63.0}, "method": "One cell of this glass, which learned potentials quenched from the melt and DFT then relaxed. One cell's values scatter about the glass's. The melts were cooled under a load, which was chosen to bring six trial glasses near their measured densities. So fast a quench leaves more disorder than a real glass has, and the composition may really crystallise or unmix. VASP then calculated the cells in r²SCAN+rVV10 at one k-point, without spin. A cell counts as relaxed if no force is over 0.15 eV/Å. A learned potential proposes how the ions follow a strain or a field, and directions in which it slides are pinned. That can leave one cell's modulus a fifth too high. The moduli are Voigt's averages, an upper bound. Neighbours are counted within 0.4 Å of the sum of their covalent radii but not across four-membered rings, and their means are over the atoms. The mean bond length averages each kind of bond's median. The formation energy is from the elements' crystals and molecules, whose runs had their own cutoff and k-meshes, with no correction. The electrons' responses are plain r²SCAN's. The spectrum is of independent electrons on a finer mesh, with the empty bands raised by HSE06's shift. Tauc's line is fitted where α is 100,000 to 400,000 per cm. The index is at 1550 nm, from that spectrum alone. The index leaves out the defects' absorption, below the Tauc gap or under 0.25 eV in r²SCAN. A nearly gapless cell's index can be a fifth from the others'.", "check_against_measurements": {"summary": "Against measurements on chalcogenide films and glasses, this method's mean error, and its root-mean-square error in a change, were: density 3% low and 4% (32 cases, and 1 with no value); Young's modulus 14% low and 20% (32 cases); index 7% high and 11% (18 cases); dielectric constant κ 4% high and 24% (8 cases, and 2 with no value); Tauc gap 22% low and 29% (27 cases). Over amorphous materials of all sorts, they were 1% high and 2% for 50 bond lengths, and 1% high and 13% for 53 coordination numbers. Between like materials the Tauc gap did no better than predicting no change. There were too few cases to judge dielectric constant κ. No formation energy or thermal conductivity was compared.", "properties": {"density": {"bar": "met", "least_change_taken_as_resolved": "10%"}, "Young's modulus": {"bar": "missed, with an error in a change of 20%, against a bar of 13% and 44% for predicting no change", "least_change_taken_as_resolved": "22%"}, "refractive index": {"bar": "missed, with an error in a change of 11%, against a bar of 3.5% and 22% for predicting no change", "least_change_taken_as_resolved": "13%"}, "mean bond length": {"bar": "missed, with an error in a change of 2.7% among films, against a bar of 2% and 22% for predicting no change", "least_change_taken_as_resolved": "4%"}, "mean coordination number": {"bar": "missed, with an error in a change of 13% (15% among films), against a bar of 10% and 69% for predicting no change", "least_change_taken_as_resolved": "17%"}}, "failed": {"Tauc gap, between like materials": "an error in a change of 29%, against a bar of 9% and 24% for predicting no change"}}, "atoms_in_the_cell": {"Ge": 22, "S": 15, "Se": 63}, "density_g_per_cm3": 3.912, "youngs_modulus_gpa": 11.53, "mean_coordination": 2.44, "mean_bond_length_angstrom": 2.339, "formation_energy_ev_per_atom": -0.138, "static_dielectric_constant": 7.14, "refractive_index": 2.368, "tauc_gap_ev": 2.007, "bulk_modulus_gpa": 10.881, "shear_modulus_gpa": 4.356, "electronic_dielectric_constant": 5.631, "hse06_gap_between_levels_at_gamma_ev": 2.253, "failures": [], "structure_from_the_learned_potential": {"cubic_cell_side_angstrom": 14.315, "positions_angstrom": {"Ge": [[7.088, 9.441, 4.419], [1.637, 10.967, 5.767], [12.747, 0.796, 5.966], [3.654, 5.525, 0.553], [10.641, 7.4, 10.035], [0.715, 2.567, 6.538], [11.421, 13.529, 3.96], [12.073, 6.839, 2.948], [6.219, 0.869, 9.714], [2.662, 2.397, 13.902], [12.191, 13.48, 12.089], [10.968, 10.86, 10.046], [4.991, 5.674, 8.933], [7.881, 3.526, 8.181], [8.892, 9.27, 7.494], [2.82, 4.289, 7.496], [3.713, 8.778, 3.907], [5.419, 11.423, 1.926], [9.713, 1.11, 9.928], [12.225, 12.014, 0.924], [3.064, 0.664, 11.171], [0.141, 8.601, 3.641]], "S": [[7.872, 1.253, 11.179], [5.628, 7.74, 4.405], [7.054, 10.526, 7.672], [9.978, 2.909, 8.65], [4.711, 5.192, 6.763], [7.115, 4.001, 3.539], [2.783, 2.078, 7.181], [0.542, 10.763, 3.819], [3.371, 0.355, 13.369], [0.042, 1.676, 4.639], [0.914, 4.79, 6.446], [3.518, 9.794, 5.857], [6.512, 2.078, 3.782], [4.558, 2.129, 10.456], [10.476, 5.47, 11.126]], "Se": [[10.675, 1.247, 4.937], [12.531, 7.242, 8.569], [11.068, 10.154, 7.773], [2.807, 13.613, 3.69], [0.986, 1.751, 10.769], [9.101, 3.249, 0.086], [7.083, 5.783, 0.618], [8.574, 6.603, 13.397], [6.81, 11.441, 5.692], [2.857, 5.011, 9.723], [11.132, 2.19, 0.901], [4.187, 4.023, 13.118], [5.105, 13.415, 3.257], [13.351, 1.754, 8.007], [8.253, 5.348, 6.704], [1.793, 9.85, 10.971], [9.073, 8.457, 5.269], [3.503, 10.025, 1.882], [9.498, 13.521, 8.546], [12.967, 4.665, 3.135], [0.47, 2.545, 12.944], [3.891, 4.201, 2.532], [8.955, 4.302, 4.745], [12.693, 12.769, 5.839], [14.267, 13.606, 13.3], [9.843, 8.169, 0.416], [13.305, 8.357, 1.541], [8.026, 0.867, 2.679], [12.633, 5.446, 11.672], [5.117, 7.759, 11.621], [7.382, 10.092, 2.176], [0.298, 10.181, 7.553], [12.875, 12.214, 10.199], [6.829, 4.609, 10.045], [12.747, 7.751, 5.05], [3.231, 13.048, 9.827], [11.53, 1.36, 11.442], [1.472, 6.412, 0.411], [10.599, 12.485, 13.549], [2.293, 2.596, 1.925], [0.23, 8.292, 11.805], [2.133, 9.201, 8.76], [2.02, 7.127, 3.702], [7.835, 1.316, 0.38], [9.676, 12.169, 3.21], [9.757, 6.914, 2.397], [8.447, 7.7, 9.194], [1.333, 6.309, 12.35], [12.707, 3.867, 0.92], [2.359, 13.218, 5.955], [5.581, 12.884, 9.922], [5.944, 12.416, 14.114], [6.995, 10.648, 13.034], [13.408, 5.221, 9.465], [11.016, 9.122, 11.652], [8.986, 12.128, 10.375], [11.24, 10.513, 2.495], [14.157, 11.355, 14.027], [4.833, 9.95, 12.182], [5.215, 7.28, 0.586], [6.648, 1.616, 7.494], [5.156, 8.018, 9.216], [12.89, 13.959, 2.136]]}}, "structure_relaxed_by_dft": {"cubic_cell_side_angstrom": 14.413, "positions_angstrom": {"Ge": [[7.12, 9.502, 4.482], [1.619, 11.036, 5.793], [12.806, 0.807, 5.971], [3.677, 5.598, 0.534], [10.712, 7.489, 10.091], [0.685, 2.596, 6.613], [11.492, 13.619, 3.944], [12.144, 6.873, 2.947], [6.278, 0.876, 9.759], [2.669, 2.468, 13.943], [12.277, 13.577, 12.17], [11.064, 10.936, 10.119], [5.07, 5.725, 8.97], [7.946, 3.552, 8.279], [8.978, 9.378, 7.547], [2.834, 4.307, 7.615], [3.736, 8.851, 3.965], [5.489, 11.427, 1.962], [9.775, 1.104, 10.013], [12.309, 12.111, 0.913], [3.119, 0.71, 11.214], [0.145, 8.616, 3.677]], "S": [[7.916, 1.233, 11.255], [5.648, 7.798, 4.497], [7.139, 10.646, 7.727], [10.038, 2.941, 8.767], [4.758, 5.139, 6.829], [7.101, 3.996, 3.628], [2.725, 2.079, 7.35], [0.508, 10.794, 3.859], [3.434, 0.427, 13.412], [0.045, 1.709, 4.694], [0.923, 4.821, 6.562], [3.542, 9.908, 5.9], [6.545, 2.06, 3.872], [4.621, 2.167, 10.46], [10.523, 5.551, 11.184]], "Se": [[10.77, 1.289, 4.868], [12.655, 7.344, 8.697], [11.183, 10.211, 7.842], [2.821, 13.626, 3.637], [1.078, 1.854, 10.764], [9.148, 3.188, 0.164], [7.148, 5.762, 0.684], [8.674, 6.478, 13.526], [6.839, 11.515, 5.739], [2.921, 5.137, 9.804], [11.28, 2.201, 0.792], [4.181, 4.103, 13.166], [5.137, 13.425, 3.293], [13.389, 1.753, 8.036], [8.293, 5.386, 6.794], [1.805, 9.931, 11.017], [9.139, 8.567, 5.315], [3.541, 10.079, 1.931], [9.568, 13.62, 8.611], [13.048, 4.694, 3.069], [0.489, 2.569, 12.945], [3.875, 4.218, 2.475], [8.946, 4.354, 4.801], [12.714, 12.868, 5.865], [14.364, 13.708, 13.38], [9.899, 8.137, 0.364], [13.388, 8.398, 1.568], [8.072, 0.83, 2.808], [12.668, 5.49, 11.778], [5.186, 7.773, 11.677], [7.452, 10.086, 2.216], [0.307, 10.24, 7.597], [12.962, 12.315, 10.273], [6.884, 4.654, 10.125], [12.873, 7.698, 5.081], [3.268, 13.165, 9.893], [11.587, 1.361, 11.53], [1.522, 6.56, 0.422], [10.671, 12.612, 13.643], [2.175, 2.723, 1.844], [0.242, 8.376, 11.872], [2.175, 9.278, 8.811], [2.056, 7.18, 3.774], [7.922, 1.23, 0.502], [9.732, 12.269, 3.179], [9.828, 6.984, 2.408], [8.506, 7.816, 9.258], [1.306, 6.392, 12.463], [12.775, 3.95, 0.829], [2.323, 13.311, 5.894], [5.616, 12.995, 10.006], [5.964, 12.432, 14.242], [7.014, 10.692, 13.124], [13.497, 5.291, 9.6], [11.072, 9.201, 11.731], [9.083, 12.208, 10.438], [11.303, 10.6, 2.469], [14.224, 11.447, 14.089], [4.856, 9.958, 12.265], [5.311, 7.294, 0.631], [6.745, 1.635, 7.543], [5.245, 8.068, 9.255], [13.023, 14.018, 2.158]]}}, "run_times": ["melt and quench on a learned NEP in LAMMPS, and an anneal on PET-MAD-S 1.6, 6 runs (100 atoms): 1,130 to 1,175 s each on 4 vCPUs (AMD EPYC).", "r²SCAN+rVV10 relaxation in VASP, 6 runs (100 atoms): 363 to 591 s each on 16 vCPUs (AMD EPYC, Intel Xeon).", "r²SCAN response to a field in VASP, 4 runs (100 atoms): 977 to 5,032 s each on 16 vCPUs (AMD EPYC, Intel Xeon).", "r²SCAN+rVV10 force constants in VASP, 4 runs (100 atoms): 778 to 1,105 s each on 16 vCPUs (AMD EPYC).", "r²SCAN+rVV10 elastic constants in VASP, 6 runs (100 atoms): 932 to 3,143 s each on 16 vCPUs (AMD EPYC, Intel Xeon).", "HSE06 levels in VASP, 4 runs (100 atoms): 205 to 420 s each on 16 vCPUs (AMD EPYC, Intel Xeon).", "r²SCAN optical spectrum in VASP, 4 runs (100 atoms): 517 to 1,220 s each on 16 vCPUs (AMD EPYC)."]}